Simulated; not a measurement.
{"formula": "NaBaCrF6", "space_group": "P312", "property": "orbital make-up of the electronic states", "method": {"name": "r²SCAN+U (U = 1 eV on Cr), with Löwdin's projections of the states", "program": "our DFT code", "known_error": "In our tests on eleven compounds of Cr to Ni, VASP's U, which acts on other orbitals than our DFT code's, gave the d states 1 to 9 points more of the valence edge, in one made the lowest empty state another band's, and moved the d states' centre up by up to 0.4 eV and the anion's p down by up to 0.6 in the five where those were compared, while another choice of orbitals often changes a share by 10 to 60% of itself."}, "notes": ["Our DFT code projects the states on free atoms' orbitals, made orthogonal by Löwdin's method, and our own script averages over energy, so counts and shares are approximate.", "A shell's centre is the mean energy of the middle 80% of its filled states, over all its element's atoms, and its marks are the means around their 10% and 90% points. Its count includes its share of the bonds, so a formally empty shell has one too.", "What a shell has below the lowest energy that is counted, as in the 2s bands of N, O and F, is left out, so its count can be short.", "Energies are from the valence-band top, and states are counted down to −12 eV, or −17 for Ba 5p. A shell may have gaps between its marks, so its centre is a mean and needn't be a level. Weight in a distant band can pull a mark far out, and the centre too.", "The U lowers the filled states of the shell that it acts on and raises the empty ones, so these figures depend on its size.", "The shares of the highest filled and the lowest empty state are means over any states that are degenerate with them. Those within 0.3 eV can differ, since a flatter band nearby can outweigh that state.", "The rest of the states lies in shells that aren't named, such as most elements' outer s, or in no orbital, as between the atoms. Most metals' empty p shells aren't projected on, so their neighbours' counts and shares take in part of that weight.", "The empty d shell of Ba is projected on for the shares, and not for the counts.", "The d shell of Ba is wide enough to take in part of the neighbours' states, so its weight in the filled states can be too high.", "These states are calculated without spin–orbit coupling, which would split Ba 5p.", "The remaining notes are on the crystal's structure and ground state.", "In our tests on five chlorides and bromides, the gap in r²SCAN with a U was up to 1.5 eV too narrow. We have tested no fluoride, whose gap may be several eV too narrow.", "r²SCAN+U can choose the wrong magnetic order, or give one to a crystal that really has none."], "caution": "The crystal's structure or ground state is in some doubt; see the notes after the results.", "values": {"filled_shells": {"Ba 5p": {"electrons_per_atom": 5.9, "centre_eV": -10.53, "lower_mark_eV": -10.6, "upper_mark_eV": -9.3}, "Cr 3d": {"electrons_per_atom": 3.8, "centre_eV": -1.96, "lower_mark_eV": -4.6, "upper_mark_eV": 0.0}, "F 2p": {"electrons_per_atom": 5.7, "centre_eV": -3.41, "lower_mark_eV": -4.6, "upper_mark_eV": -2.5}}, "shares_within_0.3_eV_of_the_valence_band_top_percent": {"Cr 3d": 70, "F 2p": 26, "Ba 5d": 1, "the rest": 3}, "shares_within_0.3_eV_of_the_conduction_band_bottom_percent": {"Cr 3d": 72, "F 2p": 18, "Ba 5d": 2, "the rest": 7}, "shares_of_the_highest_filled_state_percent": {"Cr 3d": 69, "F 2p": 29, "the rest": 2}, "shares_of_the_lowest_empty_state_percent": {"Cr 3d": 72, "F 2p": 16, "Ba 5d": 4, "the rest": 8}, "other_spins_edge_below_the_valence_band_top_eV": 2.31, "other_spins_edge_above_the_conduction_band_bottom_eV": 0.89, "top_and_bottom_have_opposite_spins": false}, "structure": {"cell": {"a": 5.566, "c": 5.411}, "sites": [["Na", "1a", 0, 0, 0], ["Ba", "1d", "1/3", "2/3", 0.5], ["Cr", "1e", "2/3", "1/3", 0], ["F", "6l", 0.3785, 0.0568, 0.7968]], "relaxed_in": "r²SCAN+U (U = 1 eV on Cr)", "starting_structure": "a calculated one from the Alexandria database"}, "ground_state": {"method": "r²SCAN+U", "program": "our DFT code", "energy_above_hull_meV_per_atom": 29, "magnetic_order": "ferromagnetic", "kind_of_order_is_decided_in_this_method": false}, "notes_on_the_results": {"notes": ["The highest energy at which Ba 5p holds most of the states is −10.43 eV, and the next band begins 5.35 eV above that.", "The remaining notes are on the crystal's structure and ground state.", "The crystal lies 29 meV per atom above another structure of this formula, one from the Materials Project in space group Pna2_1.", "The magnetic order is undecided, since the lowest states are too close to rank with confidence.", "The gap depends on the order: in r²SCAN+U and on the same k-points, another state, with opposed spins and no net moment, has a gap that is 0.07 eV wider."]}, "run_times": {"this_property": ["Our DFT code, r²SCAN+U single point with density of states, 2 runs (9 atoms, 5×5×5 k-mesh, 1,440-point k-mesh for the density of states, spin-polarised): 44 to 47 s each on 16 vCPUs (Intel Xeon).", "Of these, the runs added for the analysis of the shells (methods run: r²SCAN+U) used 12 vCPU-minutes.", "Of these, the runs added for the analysis of the band edges (methods run: r²SCAN+U) used 13 vCPU-minutes.", "A calculation may also rest on runs that weren't added for it."]}}